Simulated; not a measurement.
{"step": "CH3NH* → CH2NH* + H*", "face": "Pt(111)", "about": "Part of a network of reactions for the thermal atomic layer deposition of Pt on itself. The slab was cut from the crystal at rev-vdW-DF2's lattice (a = 3.954 Å), and is 6.8 Å thick, with its lowest 50% of atoms held. In rev-vdW-DF2's tests of this slab with Cl, CO and an adatom, a finer k-mesh than the energies' moved an energy of adsorption by up to 0.02 eV (1.5%), a wider cell (where the site was the same) by 0.03 eV (1.7%), and more held layers by 0.04 eV (2.7%), where the percentages are of those energies' mean size.", "method": "Plane-wave PAW DFT in our DFT code. rev-vdW-DF2 made the structures and vibrations, from starts that learned potentials proposed, and r²SCAN+rVV10, optB88-vdW and RPBE are single points on those structures. optB88-vdW is close kin to rev-vdW-DF2, so their agreement shows little, and RPBE has no dispersion, so it binds large fragments too weakly. A star marks what is adsorbed. Each fragment is alone in its cell on a clean face, where a film that grows is crowded and rough. Energies are electronic, with no zero-point energy unless they say so. The slab is Pt76, with its lowest 38 atoms held, in a cell of 1.29 nm² by 25 Å, with a dipole correction. Its k-mesh is 2×2 shifted for structures and 3×3 shifted for energies, which are extrapolated from a Gaussian smearing of 0.2 eV. Each energy had a search for lower electronic states. rev-vdW-DF2's also tested for a magnet, and the other methods have spin only where it found one. Wavenumbers are with the slab held still, so by the reduced mass the stretch of a bond to one of its atoms is too low, by up to about half where that atom is much the lighter. Reactants and products are each at their lowest found, and apart, from runs that aren't among those timed here. Atoms count as bonded within 1.22 times the sum of their covalent radii plus 0.1 Å, and hollows of different stacking aren't told apart.", "search": "The learned potential PET-MAD began 18 scans and 40 guesses with the bonds half made, and refined the lowest, which it also tried at 24 other places. Another learned potential climbed from 32 copies of the lowest tops. DFT tried 2 of the lowest paths, and a lower one may exist. Moves between sites and conformers are taken to be faster than the step. One calculator jumped between all these structures, which is the likely cause of any warning on its trajectory's energy.", "known_errors": ["Against 15 barriers of small molecules on Ru, Rh, Ir and NiAl, derived from measurements (three are those of functionals that match molecular beams, one of them RPBE), the mean absolute error was 0.41 eV (46% of the mean size) in rev-vdW-DF2, 0.50 (55%) in r²SCAN+rVV10, 0.35 (39%) in optB88-vdW and 0.16 (18%) in RPBE. On average rev-vdW-DF2 put the 7 from the gas 0.56 eV (77%) too low, the 5 splittings on the surface 0.29 eV (31%) too low and the 3 recombinations 0.28 eV (22%) too high. In rev-vdW-DF2, 29 differences between them of over 0.2 eV (0.87 on average) were 58% off, and 86% had the right sign. So rev-vdW-DF2 missed our pass mark (0.2 eV and 25%, with differences under 50% off and 85% right in sign). RPBE met it. Trends between faces are barely tested. No measured case had a halogen, a precursor or a large ligand, or was on Mo or a silicide.", "A random 162 steps were searched again on PET-MAD alone, about three times as hard and from another seed. In rev-vdW-DF2 its top was over 0.1 eV lower (about 14% of a typical barrier) in 24, and that much higher in 11. Only 10 of the lower ones were converged saddles that lead to the products, and those were at most 0.5 eV lower.", "As a test of the program alone, VASP made r²SCAN+rVV10 single points on the same structures for 1099 steps of smaller fragments without spin. Its barriers differed from our DFT code's by a mean 0.004 eV (0.6% of their mean size), and by at most 0.03."], "outcome": "The top is a saddle that was converged on DFT's forces, with a negative curvature along its mode. DFT relaxations from its two sides gave the structures before and after it. Those could stop at 0.05 eV/Å, so either may be a shelf and no true minimum.", "top_above_the_reactants_eV": {"rev-vdW-DF2": 0.62, "r²SCAN+rVV10": 0.66, "optB88-vdW": 0.64, "RPBE": 0.62, "range": "0.04 eV, 6% of their mean size (0.04 eV without RPBE)"}, "reaction_energy_eV": {"rev-vdW-DF2": -0.23, "r²SCAN+rVV10": -0.38, "optB88-vdW": -0.1, "RPBE": 0.0, "range": "0.38 eV, 214% of their mean size (0.28 eV without RPBE)", "signs": "too near zero to tell"}, "rates": {"about": "By transition-state theory, at kT/h over the highest in free energy of the top and the two sides, with no tunnelling, diffusion or count of equivalent paths. Where two fragments meet, a constant is per site, and is to be multiplied by both coverages. The adsorbate's atoms vibrate harmonically on a rigid slab, with imaginary modes and those under 50 cm⁻¹ raised to that, which understates the entropy of what is loosely bound.", "°C": [200, 300, 400], "forward": {"rev-vdW-DF2_zero_point_change_to_the_top_eV": -0.17, "rev-vdW-DF2_prefactor_over_the_top_at_300_°C_per_s": "8.0e+12", "log10_rate_constant_per_s": {"rev-vdW-DF2": [8.0, 8.9, 9.6], "r²SCAN+rVV10": [7.6, 8.6, 9.3], "optB88-vdW": [7.8, 8.8, 9.4], "RPBE": [8.0, 8.9, 9.6], "range": [0.4, 0.3, 0.3], "range_without_RPBE": [0.4, 0.3, 0.3]}}, "backward": {"rev-vdW-DF2_zero_point_change_to_the_top_eV": 0.0, "rev-vdW-DF2_prefactor_over_the_top_at_300_°C_per_s": "3.9e+13", "log10_rate_constant_per_s": {"rev-vdW-DF2": [4.5, 6.2, 7.3], "r²SCAN+rVV10": [2.4, 4.5, 5.9], "optB88-vdW": [5.7, 7.1, 8.1], "RPBE": [6.9, 8.1, 9.0], "range": [4.5, 3.6, 3.1], "range_without_RPBE": [3.3, 2.6, 2.2]}}}, "in_rev-vdW-DF2": {"apart": {"CH3NH*": "N to 2 Pt", "CH2NH*": "C to 1 Pt; N to 2 Pt", "H*": "H to 3 Pt"}, "along_the_path": {"before": {"eV_against_the_top_on_the_structures_mesh": -0.07, "parting_C1–H4_Å": 1.14, "bonded": "N to 1 Pt"}, "top": {"eV_against_the_top_on_the_structures_mesh": 0.0, "parting_C1–H4_Å": 1.45, "bonded": "H to 1 Pt; N to 1 Pt"}, "after": {"eV_against_the_top_on_the_structures_mesh": -0.59, "parting_C1–H4_Å": 3.12, "bonded": "H to 1 Pt; N to 1 Pt"}}, "at_the_top": {"bonds_to_the_slab_Å": {"H4–Pt(s)": [1.7], "N5–Pt(s)": [2.01]}, "own_bonds_Å": {"C1–H2": 1.1, "C1–H3": 1.09, "C1–N5": 1.35, "N5–H6": 1.02}, "bader_charge_e": 0.06, "bader_charges_e": {"C1": 0.48, "H2": 0.07, "H3": 0.08, "H4": 0.01, "N5": -0.96, "H6": 0.39}, "work_function_eV": {"clean": 5.95, "with_it": 5.23}, "d_band_centre_of_the_bonded_atoms_when_clean_eV": -2.18, "largest_move_of_a_slab_atom_Å": 0.14, "wavenumbers_cm-1": "707i 108 167 238 339 453 546 719 900 1050 1120 1245 1321 1417 1499 2962 3058 3385", "structure_Å": "C1 0.00 0.00 2.62; H2 0.15 -0.55 3.56; H3 0.57 0.93 2.50; H4 0.87 -0.77 1.76; N5 -1.24 -0.02 2.10; H6 -1.83 -0.78 2.44; Pt(s) 1.14 -0.84 0.08; Pt(s) -1.48 0.31 0.13"}}, "run_times": ["a search for a fragment's poses with the learned potential PET-MAD (82 atoms): 216 s on 16 vCPUs (AMD EPYC).", "a search for a step's saddles with the learned potential PET-MAD (82 atoms): 1,508 s on 16 vCPUs (Intel Xeon).", "rev-vdW-DF2 search for a saddle and its ends in our DFT code, with the learned potential PET-MAD choosing the steps (82 atoms): 1,606 s on 16 vCPUs (Intel Xeon).", "rev-vdW-DF2 relaxation of a slab in our DFT code (76 atoms): 85 s on 16 vCPUs (Intel Xeon).", "rev-vdW-DF2 single point on a slab in our DFT code, with a search for lower electronic states, 3 runs (76 to 82 atoms): 26 to 712 s each on 16 vCPUs (AMD EPYC).", "r²SCAN+rVV10 single point on a slab in our DFT code, with a search for lower electronic states, 2 runs (76 to 82 atoms): 201 to 299 s each on 16 vCPUs (AMD EPYC).", "optB88-vdW single point on a slab in our DFT code, with a search for lower electronic states, 2 runs (76 to 82 atoms): 95 to 106 s each on 16 vCPUs (AMD EPYC).", "RPBE single point on a slab in our DFT code, with a search for lower electronic states, 2 runs (76 to 82 atoms): 70 to 88 s each on 16 vCPUs (AMD EPYC, Intel Xeon).", "searches for saddles and their ends with a learned potential, and not DFT (82 atoms): 37 s on one shared H100.", "rev-vdW-DF2 force constants of an adsorbate by finite differences in our DFT code (82 atoms): 865 s on 16 vCPUs (AMD EPYC)."]}